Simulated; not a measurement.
{"formula": "Cu3AsSe4", "space_group": "P-43m", "property": "electron–phonon coupling and superconductivity", "method": {"name": "Harmonic phonons and their coupling to the electrons by linear response in r²SCAN, without spin–orbit coupling, and then the isotropic Eliashberg equations, with an assumed μ* of 0.13, the conventional value (arXiv:cond-mat/9604124), which we take at the phonons' root mean square energy", "program": "dft", "known_error": "In our tests on 39 superconductors it gave 0.3 to 5.5 times the measured transition temperature, and typically 1.3 times, on 20 its λ was typically 1.5 times the value inferred from experiment, and a few metals that hardly superconduct, or don't, got transitions of up to 12 K."}, "notes": ["The mesh of phonons stands for a supercell 11 Å wide. The electrons' smearing of 0.4 eV, with which the phonons were calculated, can hide a weak charge-density wave. For the sums over the Fermi surface, the phonons and their coupling were interpolated onto a much denser mesh.", "A transition temperature of zero means that none was found down to 0.1 K."], "caution": "Some of these results are doubtful; see the notes after them.", "structure": {"cell": {"a": 5.557}, "sites": [["Cu", "3c", 0, 0.5, 0.5], ["As", "1a", 0, 0, 0], ["Se", "4e", 0.258, 0.258, 0.258]], "relaxed_in": "r²SCAN", "starting_structure": "a calculated one from the Open Quantum Materials Database"}, "values": {"electron_phonon_coupling_lambda": 0.32, "lambda_by_the_element_that_moves": {"Cu": 0.13, "As": 0.03, "Se": 0.16}, "three_lowest_branches_share_of_lambda_percent": 22, "most_strongly_coupled_share_of_the_zone_that_gives_half_of_lambda_percent": 43, "superconducting_temperature_K": 0.0, "superconducting_temperature_at_other_mu_star_K": {"0.10": 0.1, "0.16": 0}, "superconducting_temperature_anisotropic_K": 0.0, "sommerfeld_coefficient_with_phonon_enhancement_mJ_per_K2_per_mol_of_formula_units": 7.8, "states_of_both_spins_at_fermi_level_per_eV_per_atom": 0.31, "plasma_energy_eV": 2.9, "root_mean_square_fermi_speed_1e6_m_per_s": 0.46, "coupling_weighted_logarithmic_mean_phonon_energy_meV": 11, "coupling_weighted_root_mean_square_phonon_energy_meV": 14, "lambda_times_mean_square_phonon_energy_meV2": 65, "phonon_energy_below_which_half_of_lambda_lies_meV": 9.5, "highest_phonon_energy_meV": 27}, "ground_state": {"method": "r²SCAN", "program": "dft", "energy_above_hull_meV_per_atom": 9, "magnetic_order": "none"}, "notes_on_the_results": {"notes": ["With an eighth of the points on the mesh for the Fermi surface, λ comes out 4% lower. The full mesh's density of states is within 3% of the converged one. The phonons' own mesh wasn't refined.", "The remaining notes are on the crystal's structure and ground state.", "The crystal lies 9 meV per atom above another structure of this formula, one from the Materials Project in space group I-42m."]}, "run_times": {"this_property": ["r²SCAN single point, 2 runs (8 atoms): 11 s (54 k-points) and 20 s (500 k-points) on 4 vCPUs (Intel Xeon).", "r²SCAN relaxation (8 atoms, 256 k-points, 2 steps): 17 s on 4 vCPUs (Intel Xeon).", "r²SCAN DFPT electron–phonon coupling with its ground state, Boltzmann resistivity and Eliashberg equations (8 atoms, 6×6×6 k-mesh, 2×2×2 q-mesh, 16×16×16 fine k- and q-mesh): 22 min on 16 vCPUs (Intel Xeon).", "Together these used 6.0 vCPU-hours."]}}